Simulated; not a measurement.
{"formula": "KCrW2O8", "space_group": "P-3m1", "property": "orbital make-up of the electronic states", "method": {"name": "r²SCAN+U (U = 1 eV on Cr and 3 eV on W), with Löwdin's projections of the states", "program": "our DFT code", "known_error": "In our tests on eleven compounds of Cr to Ni, VASP's U, which acts on other orbitals than our DFT code's, gave the d states 1 to 9 points more of the valence edge, in one made the lowest empty state another band's, and moved the d states' centre up by up to 0.4 eV and the anion's p down by up to 0.6 in the five where those were compared, while another choice of orbitals often changes a share by 10 to 60% of itself."}, "notes": ["Our DFT code projects the states on free atoms' orbitals, made orthogonal by Löwdin's method, and our own script averages over energy, so counts and shares are approximate.", "A shell's centre is the mean energy of the middle 80% of its filled states, over all its element's atoms, and its marks are the means around their 10% and 90% points. Its count includes its share of the bonds, so a formally empty shell has one too.", "What a shell has below the lowest energy that is counted, as in the 2s bands of N, O and F, is left out, so its count can be short.", "Energies are from the valence-band top, and states are counted down to −12 eV, or −17 for K 3p. A shell may have gaps between its marks, so its centre is a mean and needn't be a level. Weight in a distant band can pull a mark far out, and the centre too.", "The U lowers the filled states of the shell that it acts on and raises the empty ones, so these figures depend on its size.", "The shares of the highest filled and the lowest empty state are means over any states that are degenerate with them. Those within 0.3 eV can differ, since a flatter band nearby can outweigh that state.", "The rest of the states lies in shells that aren't named, such as most elements' outer s, or in no orbital, as between the atoms. Most metals' empty p shells aren't projected on, so their neighbours' counts and shares take in part of that weight.", "These states are calculated without spin–orbit coupling, which would split W 5d.", "The remaining notes are on the crystal's structure and ground state.", "In our tests on oxides, the gap in r²SCAN with a U missed measured ones by 0.5 eV on average, and was about as often too wide as too narrow.", "r²SCAN+U can choose the wrong magnetic order, or give one to a crystal that really has none."], "values": {"filled_shells": {"K 3p": {"electrons_per_atom": 6.0, "centre_eV": -11.6, "lower_mark_eV": -11.6, "upper_mark_eV": -11.6}, "Cr 3d": {"electrons_per_atom": 4.0, "centre_eV": -2.23, "lower_mark_eV": -5.2, "upper_mark_eV": -0.1}, "W 5d": {"electrons_per_atom": 3.1, "centre_eV": -4.29, "lower_mark_eV": -5.3, "upper_mark_eV": -2.8}, "O 2p": {"electrons_per_atom": 4.9, "centre_eV": -2.89, "lower_mark_eV": -5.1, "upper_mark_eV": -1.1}}, "shares_within_0.3_eV_of_the_valence_band_top_percent": {"Cr 3d": 55, "O 2p": 39, "W 5d": 3, "the rest": 3}, "shares_within_0.3_eV_of_the_conduction_band_bottom_percent": {"Cr 3d": 55, "W 5d": 19, "O 2p": 12, "the rest": 13}, "shares_of_the_highest_filled_state_percent": {"Cr 3d": 55, "O 2p": 40, "W 5d": 1, "the rest": 3}, "shares_of_the_lowest_empty_state_percent": {"Cr 3d": 53, "W 5d": 28, "O 2p": 10, "the rest": 10}}, "structure": {"cell": {"a": 5.673, "c": 7.009}, "sites": [["K", "1a", 0, 0, 0], ["Cr", "1b", 0, 0, 0.5], ["W", "2d", "1/3", "2/3", 0.2549], ["O", "2d", "1/3", "2/3", 1.0064], ["O", "6i", 0.1605, 0.8395, 0.3342]], "relaxed_in": "r²SCAN+U (U = 1 eV on Cr and 3 eV on W)", "starting_structure": "a calculated one from the Open Quantum Materials Database"}, "ground_state": {"method": "r²SCAN+U", "program": "our DFT code", "energy_above_hull_meV_per_atom": 35, "magnetic_order": "antiferromagnetic"}, "notes_on_the_results": {"notes": ["The highest energy at which K 3p holds most of the states is −11.54 eV, and the next band begins 5.60 eV above that."]}, "run_times": {"this_property": ["Our DFT code, r²SCAN+U single point with density of states (24 atoms, 5×5×5 k-mesh, 11×11×11 k-mesh for the density of states, spin-polarised): 2.5 min on 16 vCPUs (Intel Xeon)."]}}